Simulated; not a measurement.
{"formula": "Sr4BiSbN", "space_group": "Cmcm", "property": "plasma frequency and Fermi velocity", "method": {"name": "r²SCAN+rVV10", "program": "The DFT code and BoltzTraP2 26.3.1", "known_error": "In our tests on 28 metals, its plasma frequencies missed the measured ones by 13% in the median and were mostly too high, most of all in the magnets Fe and FeSn, at 1.7 and 2.6 times the measured."}, "notes": ["BoltzTraP2 interpolated the bands from 92 irreducible k-points. The sums over the Fermi surface are at 300 K, without spin–orbit coupling. The plasma frequency is Drude's, unscreened. All electrons are taken to have one mean free path λ, which isn't calculated. Correlations that make electrons heavier are left out.", "These are the figures of the magnetic order that is given, and can change much with that order."], "caution": "The crystal's structure or ground state is in some doubt; see the notes after the results.", "structure": {"cell": {"a": 7.183, "b": 17.055, "c": 7.18}, "sites": [["Sr", "4c", 0, 0.0864, 0.25], ["Sr", "4c", 0, 0.4106, 0.25], ["Sr", "8d", 0.25, 0.25, 0], ["Bi", "4c", 0, 0.6096, 0.25], ["Sb", "4c", 0, 0.8879, 0.25], ["N", "4c", 0, 0.2505, 0.25]], "relaxed_in": "r²SCAN+rVV10", "starting_structure": "a calculated one from the Alexandria database"}, "values": {"plasma_frequency_eV": 2.13, "rms_fermi_velocity_1e5_m_per_s": 3.28, "resistivity_times_mean_free_path_1e-16_ohm_m2": 37.7, "lowest_plasma_frequency_eV": 1.61, "highest_plasma_frequency_eV": 2.37, "resistivity_times_mean_free_path_along_best_axis_1e-16_ohm_m2": 30.8, "resistivity_times_mean_free_path_along_worst_axis_1e-16_ohm_m2": 64.1, "spin_polarisation_of_current_percent": -7}, "ground_state": {"method": "r²SCAN+rVV10", "program": "dft", "energy_above_hull_meV_per_atom": 61, "magnetic_order": "ferromagnetic", "kind_of_order_is_decided_in_this_method": false}, "notes_on_the_results": {"notes": ["The plasma frequency is 2.37 eV along a, 2.33 along c and 1.61 along b, with a root mean square of 2.13.", "The resistivity times λ is 30.8 × 10⁻¹⁶ Ω m² along a, 31.8 along c and 64.1 along b, with a harmonic mean of 37.7.", "The mean plasma frequency is 1.45 eV for the majority spin and 1.56 eV for the minority spin, which add in squares. In these sums the two spins have 0.21 and 0.30 states per eV and atom, with root-mean-square velocities of 3.49 and 3.13 × 10⁵ m/s. With one relaxation time, the current's spin polarisation is 7%, in favour of the minority spin.", "The remaining notes are on the crystal's structure and ground state.", "The magnetic order is undecided, since the lowest states are too close to rank with confidence. DFT often gives a metal weak moments that the real one lacks, so this one's may not be real.", "The moments vanish in a run with spin–orbit coupling, so the magnetic order that is given may exist only without it."]}, "run_times": {"this_property": ["r²SCAN+rVV10 single point with band energies, 3 runs (14 atoms, 200 k-points, spin-polarised): from 22 s (bands at 42 k-points) to 45 s (bands at 320 k-points) on 16 vCPUs, summing to 1.9 min.", "BoltzTraP2, band interpolation and Boltzmann transport, 2 runs (14 atoms, 16 bands): 5 s (42 irreducible k-points) and 5 s (92 irreducible k-points) on 4 vCPUs (AMD EPYC).", "Together these used 30 vCPU-minutes."]}}